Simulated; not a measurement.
{"formula": "Zr4AgAu", "space_group": "P4/mmm", "property": "relaxed structure and formation energy", "method": {"name": "r²SCAN", "program": "our DFT code", "known_error": "On alloys and other crystals with few anions or none in our tests, it missed measured formation enthalpies by 0.05 eV per atom and volumes by 1.5% on average. Its competing phases and elements may have used any of our builds. Put on one zero, their energies agreed within 0.13 meV per atom in nine of ten, but about one magnetic run in fifty ended in another state."}, "notes": ["A learned potential took the relaxation's first steps, and DFT finished it. No distortion of lower symmetry was looked for, except any that an order of spins or orbitals brings, so the crystal may be unstable against one.", "The values with spin–orbit coupling rest on a further run, with no atom moved. All the others leave it out. In our tests on six compounds, our DFT code and VASP differed by 0.01 eV per atom on average in the coupling's effect on the formation energy.", "The hull is built from a list of measured and predicted phases of these elements, in the same method. Most of those were relaxed by a learned potential and then loosely by DFT, which in a few left the potential's cell as it was.", "In our tests the cohesive energies of 22 transition metals missed by 0.4 eV per atom on average, and a compound carries its elements' errors in proportion.", "The states at the Fermi level are averaged over about 0.1 eV.", "A label such as Zr1 counts that element's sites, in the structure's order.", "The formation energy is relative to ω-Zr (lower in r²SCAN than its usual form), fcc Ag and fcc Au.", "Our list of phases has no other structure of this formula, so none was compared."], "values": {"formation_energy_eV_per_atom": -0.275, "energy_above_hull_meV_per_atom": 16, "cohesive_energy_eV_per_atom": 5.12, "band_gap_eV": 0.0, "states_at_fermi_level_per_eV_per_atom": 0.47, "unenhanced_sommerfeld_coefficient_mJ_per_K2_per_mol_of_atoms": 1.1, "density_g_per_cm3": 8.73, "volume_Å3_per_atom": 21.24, "magnetic_order": "none", "formation_energy_with_spin_orbit_eV_per_atom": -0.285, "band_gap_with_spin_orbit_eV": 0.0, "states_at_fermi_level_with_spin_orbit_per_eV_per_atom": 0.47, "dimensions_of_bonding": 3, "is_polar": false, "nearest_neighbours_Å": {"Zr–Au": 2.99, "Zr–Ag": 3.02}, "neighbours": {"Zr1": "4 Au at 2.99 Å and 9 Zr (4 at 3.13, 4 at 3.28 and 1 at 3.75 Å)", "Zr2": "4 Ag at 3.02 Å and 8 Zr (4 at 3.13 and 4 at 3.28 Å) [cuboctahedron]", "Ag": "8 Zr at 3.02 Å and 4 Ag at 3.28 Å [cuboctahedron]", "Au": "8 Zr at 2.99 Å and 4 Au at 3.28 Å [cuboctahedron]"}, "lowest_mixture_of_other_formulas": [{"formula": "Zr3Au", "space_group": "Pm-3n", "share_of_atoms": 0.667, "formation_energy_eV_per_atom": -0.375, "structure_is_from": "the Materials Project"}, {"formula": "ZrAg", "space_group": "P4/nmm", "share_of_atoms": 0.333, "formation_energy_eV_per_atom": -0.123, "structure_is_from": "the Materials Project"}], "energy_above_that_mixture_meV_per_atom": 16}, "structure": {"cell": {"a": 3.284, "c": 11.816}, "sites": [["Zr", "2g", 0, 0, 0.3412], ["Zr", "2h", 0.5, 0.5, 0.1635], ["Ag", "1a", 0, 0, 0], ["Au", "1d", 0.5, 0.5, 0.5]], "relaxed_in": "r²SCAN", "before_relaxation": {"source": "a calculated one from the Open Quantum Materials Database", "space_group": "P4/mmm", "cell": {"a": 3.299, "c": 11.805}, "sites": [["Zr", "2g", 0, 0, 0.3401], ["Zr", "2h", 0.5, 0.5, 0.1635], ["Ag", "1a", 0, 0, 0], ["Au", "1d", 0.5, 0.5, 0.5]]}}, "notes_on_the_results": {"notes": ["No lower state came from starting with parallel spins."]}, "run_times": {"relaxation_and_ground_state": ["The learned potential PET-MAD, first guess at the structure, which DFT may not use (6 atoms): 15 s on 4 vCPUs (AMD EPYC).", "Our DFT code, r²SCAN single point, 5 runs (6 atoms): from 7 s (256 k-points, light settings) to 12 s (726 k-points) on 4 vCPUs (AMD EPYC), summing to 48 s.", "Our DFT code, r²SCAN relaxation (6 atoms, 288 k-points, 6 steps): 16 s on 4 vCPUs (AMD EPYC).", "Our DFT code, r²SCAN single point with band energies (6 atoms, 392 k-points, bands at 164 k-points): 18 s on 4 vCPUs (AMD EPYC).", "Our DFT code, r²SCAN single point with density of states (6 atoms, 243 k-points, 1,944-point k-mesh for the density of states): 13 s on 4 vCPUs (AMD EPYC).", "Our DFT code, r²SCAN+SOC single point with density of states (6 atoms, 243 k-points, 1,944-point k-mesh for the density of states): 18 s on 16 vCPUs (AMD EPYC).", "Together these used 12 vCPU-minutes."]}}